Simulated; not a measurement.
{"formula": "KBH4", "space_group": "R-3m", "property": "refractive index and optical absorption", "method": {"name": "r²SCAN by independent particles, moved to HSE06's gap, without excitons, local fields, phonons or spin–orbit coupling", "program": "dft", "known_error": "In our tests on 54 crystals with direct gaps over 1.2 eV, it missed the refractive index measured below the gap by 3% on average, while Abbe numbers were about a quarter too high, and absorption near the edge was often only half the measured."}, "notes": ["The onsets share the error of HSE06's gap. In our tests on 19 crystals other than halides to which it gave over 6 eV, HSE06 missed the measured gap, mostly an edge of absorption, by 0.65 eV on average, and was usually too narrow.", "Coordinates of k are in the reciprocal axes of the conventional cell.", "The remaining notes are on the crystal's structure and ground state.", "The gap in r²SCAN is typically 20 to 30% too narrow, by our tests."], "structure": {"cell": {"a": 4.725, "c": 22.256}, "sites": [["K", "3a", 0, 0, 0], ["K", "3b", 0, 0, 0.5], ["B", "6c", 0, 0, 0.2487], ["H", "6c", 0, 0, 0.1937], ["H", "18h", 0.1407, 0.8593, 0.2672]], "relaxed_in": "r²SCAN", "starting_structure": "a calculated one from the Alexandria database"}, "values": {"refractive_index_at_long_wavelengths": 1.51, "electronic_permittivity": 2.29, "refractive_index_at_589_nm": 1.53, "birefringence_at_long_wavelengths": 0.004, "birefringence_at_589_nm": 0.004, "abbe_number": 51, "onset_of_direct_absorption_at_1_per_μm_eV": 7.7, "onset_above_band_gap_eV": 0.31, "onset_of_direct_absorption_at_10_per_μm_eV": 7.79, "direct_absorption_at_589_nm_per_μm": 0, "efficiency_of_an_ideal_solar_cell_0.5_μm_thick_by_direct_absorption_percent": 0.0}, "measured": ["Measured on KBH4 (Fm-3m): refractive index 1.494.", "Measured on KBH4 (Fm-3m): refractive index 1.49 (at 589 nm)."], "ground_state": {"method": "r²SCAN", "program": "dft", "energy_above_hull_meV_per_atom": 0, "magnetic_order": "none"}, "notes_on_the_results": {"notes": ["Every transition is moved up by 0.87 eV, which makes the least direct gap 7.67 eV, as in HSE06. The band gap in HSE06 is 7.39 eV, and without phonons nothing is absorbed between the two.", "The transition across r²SCAN's least direct gap, at the zone-boundary point k = (0, 0.5, 1), is forbidden or nearly so: its Kane energy 2|p|²/m is under 0.01 eV. The first transition at that point whose mean Kane energy is 1 eV or more lies 0.08 eV higher.", "The polarisations' onsets lie close together: their spread, from where one reaches 1 per μm to where all do, is 0.01 eV.", "Up to 15 eV, the mean ε₂, smoothed by 0.1 eV, has peaks of 4.5 at 9.1 eV and 3.4 at 11.6 eV."]}, "run_times": {"this_property": ["HSE06 single point (12 atoms, 32 k-points): 7 s on 16 vCPUs (Intel Xeon).", "r²SCAN single point with independent-particle optics (12 atoms, 108 k-points, 54 bands, k·p interpolation between the k-points): 13 s on 4 vCPUs (Intel Xeon).", "r²SCAN single point with independent-particle optics (12 atoms, 108 k-points, 1 k-point for the optics, 26 empty bands): 4 s on 4 vCPUs (Intel Xeon).", "Together these used 3.0 vCPU-minutes."]}}